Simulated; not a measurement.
{"formula": "MgTa2O6", "space_group": "P4_2/mnm", "property": "point defect", "of": {"defect": "Li on Mg's site"}, "method": {"name": "DD-RSH-CAM supercell at one k-point, with the atoms held where r²SCAN left them after a search in PBEsol, and corrected for its size", "program": "VASP 6.6.1, with our DFT code for the band gap and the permittivities, and pydefect 0.10.1 for the correction", "known_error": "Four deep acceptors' levels were 0.4 to 1.2 eV deeper than measured."}, "notes": ["Charges from +1 to −1 were calculated, in a supercell of 90 atoms whose images lie 10.3 Å apart. There, at one mean-value k-point, away from Γ, VASP relaxed seven defect structures with PBEsol, and then, with r²SCAN, the best at each charge that the defect held. A relaxation stops, often at its first step in the second functional, once it is predicted to gain under 4 meV more in the first or 8 meV in the second, and that gain is counted. One that runs out of steps may have up to 50 meV left. The size correction (after Kumagai and Oba) uses a static permittivity of 31 to 32 by axis.", "VASP then ran DD-RSH-CAM on three of the defect's structures and on the perfect cell, with the atoms held. Those are the states that were stable in r²SCAN or might become so, and the hybrid hasn't tested any other charge. The valence-band top is the perfect cell's highest level, moved by r²SCAN's step from its k-point to the true top, and the gap of 5.6 eV is DD-RSH-CAM's by our DFT code. These values leave out spin–orbit coupling, which hardly changes the ground state's gap. DD-RSH-CAM's share of exact exchange falls from 100% at short range to 21% at long range, which is the inverse of the crystal's electronic permittivity, and is half way between at 0.3 Å. Where a band edge is made of d levels whose shell isn't full, DD-RSH-CAM's gap can be far too wide: by 1 to 3 eV in the monoxides from MnO to NiO (Liu et al., 2020, J. Phys.: Condens. Matter 32, 015502). In our tests it is 0.7 eV too wide in TiO₂, whose shell is empty, and in LiCoO₂, whose cobalt has no moment, it is 6.5 eV where HSE06 gives 4.2.", "This Li has no valence electron left to give once the defect's charge is −1, so at +1 the further holes are on the host's atoms, some of which may have formed a new bond. Only the nearest neighbours are listed, so longer bonds may be left out.", "The remaining notes are on the crystal's structure and ground state.", "A real form can lie above another if it is made at high pressure or temperature. DFT can also misrank two forms, as r²SCAN puts rutile above anatase, and hcp Co above bcc.", "In a wide-gap oxide of Ti, V, Nb, Ta, Mo or W, the gap in r²SCAN is typically 0 to 15% below the measured edge of absorption, by our tests."], "caution": "Some of these results are doubtful; see the notes after them.", "values": {"host_band_gap_eV": 5.56, "stable_charges": null, "transition_levels": [{"charges": "+1/0", "above_valence_band_eV": null, "below_conduction_band_eV": null}, {"charges": "0/-1", "above_valence_band_eV": null, "below_conduction_band_eV": null}]}, "structure": {"cell": {"a": 4.724, "c": 9.191}, "sites": [["Mg", "2a", 0, 0, 0], ["Ta", "4e", 0, 0, 0.3322], ["O", "4f", 0.3106, 0.3106, 0], ["O", "8j", 0.2977, 0.2977, 0.3244]], "relaxed_in": "r²SCAN", "starting_structure": "a measured one from the Crystallography Open Database"}, "ground_state": {"method": "r²SCAN", "program": "our DFT code", "energy_above_hull_meV_per_atom": 6, "magnetic_order": "none"}, "notes_on_the_results": {"notes": ["The study in r²SCAN has these doubts. A hole traps itself beside it by 0.45 eV, and in the perfect crystal by 0.43 eV, so the defect hardly binds it, and the energy and levels at a charge of 0 aren't counted. The hybrid ran only on its structures, so a level beside a charge of 0 isn't settled here either.", "As the Fermi level rises through the gap, the defect's charge seems to go from +1 to 0, then −1. (+1/0) isn't settled, and came out 0.86 eV above the valence-band top and 4.70 eV below the conduction-band bottom. (0/−1) isn't settled, and came out 1.43 eV above the valence-band top and 4.13 eV below the conduction-band bottom.", "Counting from the valence-band top, the study from r²SCAN's energies, in HSE06's gap of 4.4 eV, has (0/−1) at 0.45 eV. That puts (0/−1) 3.95 eV below HSE06's conduction-band bottom. That study's energy at a charge of 0 isn't plain r²SCAN's, whose self-interaction tends to spread a carrier. The trapped hole's energy is taken from its orbital, as calculated in the same structure without that carrier. Not all of that study's levels are settled.", "At a charge of −1, it has 6 O at 2.08 to 2.19 Å, where Mg had 6 O at 2.08 to 2.11 Å. At a charge of 0, with one unpaired electron and 74% of the atoms' spin on one O, it has 6 O at 2.08 to 2.21 Å, where Mg had 6 O at 2.08 to 2.11 Å. At a charge of +1, it has 5 O at 1.91 to 2.17 Å, where Mg had 6 O at 2.08 to 2.11 Å (of which 1 O is now 2.84 Å away).", "At a charge of 0, DD-RSH-CAM leaves a force of 1.2 eV/Å, net of any in the perfect cell, on an atom, so that state might gain up to some tenths of an eV by relaxing. With self-interaction taken out, the study in r²SCAN traps a hole 0.45 eV from the valence-band top, at a charge of 0. Methods can differ by half an eV or more on such a carrier, even on one structure.", "No starting structure put a second hole into the first one's distortion, so a state with two may lie lower than any here, which would deepen its level or add one.", "The remaining notes are on the crystal's structure and ground state.", "The crystal lies 6 meV per atom above another structure of this formula, one built by analogy with a form of CdTa₂O₆, in space group Pbcn."]}, "run_times": {"this_property": ["Our DFT code, r²SCAN DFPT permittivity and Born charges with their ground state (18 atoms, 75 k-points, further k-points of its own for the field's response): 29 s on 4 vCPUs (Intel Xeon 6975P-C).", "Our DFT code, RPA@r²SCAN dielectric matrix at one q-point with its ground state (18 atoms, 4 k-points, 856 empty bands, 150 eV screening cutoff): 18 s on 16 vCPUs (AMD EPYC).", "Our DFT code, DD-RSH-CAM single point (18 atoms, 32 k-points): 27 s on 16 vCPUs (AMD EPYC).", "Our DFT code, DD-RSH-CAM's screened stand-in single point with band energies (18 atoms, 32 k-points, bands at 1 k-point): 32 s on 16 vCPUs (AMD EPYC).", "Our DFT code, r²SCAN single point (18 atoms, 75 k-points): 5 s on 4 vCPUs (Intel Xeon 6975P-C).", "Our DFT code, HSE06 single point with band energies (18 atoms, 32 k-points, bands at 1 k-point): 23 s on 16 vCPUs (AMD EPYC).", "Our DFT code, r²SCAN single point with band energies (18 atoms, 108 k-points, bands at 4 k-points): 11 s on 4 vCPUs (AMD EPYC).", "Our DFT code, r²SCAN DFPT Γ-point phonons, permittivity and Born charges with their ground state (18 atoms, 75 k-points, further k-points of its own for the field's response): 22 s on 16 vCPUs (AMD EPYC).", "pydefect, finite-size charge corrections, 15 runs: 2 to 4 s each on 4 vCPUs, summing to 43 s.", "Its runs, timed or not, include those on the perfect crystal, and the semilocal search for the defect's structures."]}}